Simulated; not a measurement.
{"formula": "C10H7ClN2O2", "space_group": "P2_1", "property": "refractive index and optical absorption", "method": {"name": "r²SCAN+rVV10 by independent particles, moved to HSE06's gap, without excitons, local fields, phonons or spin–orbit coupling", "program": "dft", "known_error": "In our tests on three crystals of molecules or rare-gas atoms the refractive index was 6 to 9% too high, partly because their relaxed cells are denser than the measured ones."}, "notes": ["Local fields, which are strong in a molecule or a molecular ion, would lower the index most along its bonds, and can halve the birefringence, though they hardly changed a carbonate's.", "The onsets rest on HSE06's gap, which is too narrow in such crystals, and leave out excitons, which lower a real edge and so take back much of that error, or reverse it. In our two tests, that gap lay 0.3 and 0.4 eV above the measured edge of absorption.", "Coordinates of k are in the reciprocal axes of the conventional cell."], "caution": "The crystal's structure or ground state is in some doubt; see the notes after the results.", "values": {"refractive_index_at_long_wavelengths": 1.97, "electronic_permittivity": 3.87, "refractive_index_at_589_nm": 2.38, "refractive_index_at_589_nm_by_polarisation": {"at 28° from c": 1.91, "along b": 2.54, "at 20° from a": 2.62}, "birefringence_at_long_wavelengths": 0.378, "birefringence_at_589_nm": 0.705, "abbe_number": null, "onset_of_direct_absorption_at_1_per_μm_eV": 2.22, "onset_above_band_gap_eV": 0.26, "onset_of_direct_absorption_at_10_per_μm_eV": 2.25, "direct_absorption_at_589_nm_per_μm": 0, "efficiency_of_an_ideal_solar_cell_0.5_μm_thick_by_direct_absorption_percent": 14.3}, "structure": {"cell": {"a": 5.432, "b": 5.298, "c": 15.527, "beta": 97.99}, "sites": [["C", "2a", -0.005, -0.0171, 0.417], ["C", "2a", 0.1407, 0.3505, 0.9274], ["C", "2a", 0.1752, 0.2057, 0.8552], ["C", "2a", 0.275, 0.9422, 0.301], ["C", "2a", 0.323, 0.0897, 0.2214], ["C", "2a", 0.352, 0.2826, 0.8043], ["C", "2a", 0.3905, 0.1418, 0.7241], ["C", "2a", 0.4228, 0.7342, 0.3252], ["C", "2a", 0.4392, 0.633, 0.9023], ["C", "2a", 0.4876, 0.5, 0.829], ["H", "2a", 0.0017, 0.2942, 0.9679], ["H", "2a", 0.0178, 0.2022, 0.3056], ["H", "2a", 0.0715, 0.2891, 0.5833], ["H", "2a", 0.0647, 0.0389, 0.8384], ["H", "2a", 0.1366, 0.0094, 0.4734], ["H", "2a", 0.159, 0.6117, 0.5788], ["H", "2a", 0.4576, 0.3042, 0.079], ["O", "2a", 0.2019, 0.2801, 0.2021], ["O", "2a", 0.2613, 0.9548, 0.7015], ["N", "2a", 0.0908, 0.0441, 0.3369], ["N", "2a", 0.2687, 0.5615, 0.9511], ["Cl", "2a", 0.3977, 0.5626, 0.4189]], "relaxed_in": "r²SCAN+rVV10", "starting_structure": "a measured one from the Crystallography Open Database"}, "ground_state": {"method": "r²SCAN+rVV10", "program": "dft", "energy_above_hull_meV_per_atom": 319, "magnetic_order": "none"}, "notes_on_the_results": {"notes": ["Every transition is moved up by 0.72 eV, which makes the least direct gap 2.22 eV, as in HSE06. The band gap in HSE06 is 1.95 eV, and without phonons nothing is absorbed between the two.", "The transition across r²SCAN+rVV10's least direct gap, at a point near k = (0.5, 0.13, −0.53), is weak: its Kane energy 2|p|²/m is 0.06 eV, as a mean over polarisations. The first transition at that point whose mean Kane energy is 1 eV or more lies 1.98 eV higher. But absorption is strong just above that gap, so the transition across the least direct gap doesn't describe the edge.", "The polarisations' onsets lie close together: their spread, from where one reaches 1 per μm to where all do, is 0.07 eV.", "Up to 9 eV, the mean ε₂, smoothed by 0.1 eV, has 6 peaks, of which the lowest in energy and the most prominent are 3.8 at 2.4 eV, 4.5 at 4.1 eV, 2.6 at 6.2 eV and 2.0 at 7.7 eV.", "The mean index doesn't rise from 656 nm to 486, where it is 2.18 and 1.43, so it has no Abbe number.", "Sunlight (AM1.5G) offers 15.7 mA/cm² above the band gap of 1.95 eV, of which a film 500 nm thick on a mirror, with no reflection at its front, absorbs 9.5 by direct transitions. With only the radiative loss of a perfect absorber with that gap, a film's efficiency would be 14.3%.", "The remaining notes are on the crystal's structure and ground state.", "The crystal's relaxation moved far from the starting structure.", "Its volume ends 7% smaller than in the measured structure from which it began. The calculation leaves out thermal and zero-point expansion.", "In our tests on crystals of molecules, so narrow a gap in r²SCAN+rVV10 was typically 25 to 40% narrower than HSE06's, which may itself be too narrow."]}, "run_times": {"this_property": ["HSE06 single point with band energies (44 atoms, 36 k-points, bands at 7 k-points): 47 s on 32 vCPUs (AMD EPYC).", "r²SCAN+rVV10 single point with independent-particle optics (44 atoms, 40 k-points, 20-point k-mesh for the optics, 183 bands, k·p interpolation between the k-points): 33 s on 16 vCPUs (Intel Xeon).", "r²SCAN+rVV10 single point with independent-particle optics (44 atoms, 40 k-points, 1 k-point for the optics, 53 empty bands): 29 s on 16 vCPUs (AMD EPYC).", "Together these used 42 vCPU-minutes."]}}